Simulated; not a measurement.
{"formula": "Co2Sn3", "space_group": "P6_3/mmc", "property": "magnetic ground state among collinear orders", "method": {"name": "r²SCAN", "program": "dft", "known_error": "On metals of V to Ni other than oxides and halides in our tests, it told rightly whether a magnet has a net moment or is an antiferromagnet in 82 of 96, made strong magnets' net moments 14% too large on average, and gave moments to 13 of 22 that have no magnetic order. Its competing phases and elements may have used any of our builds. Put on one zero, their energies agreed within 0.13 meV per atom in nine of ten, but about one magnetic run in fifty ended in another state."}, "notes": ["The moments are spins alone, and a site's is that within a sphere whose radius is about 0.4 of its atom's shortest bond.", "A label such as Sn1 counts that element's sites, in the structure's order.", "The values with spin–orbit coupling rest on a further run, with no atom moved and the spins started along c. All the others leave it out.", "r²SCAN puts the magnetic metals Cr, Fe and Co too low in energy beside many of their compounds, so one that has been made can seem unstable, most of all where that element is among its competing phases. r²SCAN puts grey tin, the reference for Sn, about 0.1 eV per atom too far below white tin, the metal (against the real difference in Mehl et al., arXiv:2010.07168). So a metal's formation energy can be about 0.1 eV too high for each Sn atom, as our fit to measured intermetallics also finds, with a wide scatter. That changes its energy above the hull only where elemental Sn is a competing phase.", "Plain r²SCAN's moments in the antiferromagnetic metals that we tested were about right where the measured ones are large, but 1 to 2 μB too high where those are about 2 μB or less. Plain r²SCAN also gives moments, small or large, to many metals that have no magnetic order."], "caution": "Some of these results are doubtful; see the notes after them.", "values": {"magnetic_order": "antiferromagnetic", "kind_of_order_is_decided_in_this_method": true, "net_moment_μB_per_formula_unit": 0.0, "site_moments_μB": {"Co": [1.09, -1.09], "Sn1": [0.03, -0.03], "Sn2": [0.04, -0.04]}, "with_spin_orbit": {"sizes_of_spin_moments_μB": {"Co": 1.1}}, "without_it_on_the_same_k_points": {"sizes_of_spin_moments_μB": {"Co": 1.1}}, "list_of_orders": [{"order": "the ground state's order (spins opposed in none of the Co–Co pairs at 4.18 Å and all at 4.57 Å)", "energy_meV_per_magnetic_atom": -59}, {"order": "spins opposed in 2/3 of the Co–Co pairs at 4.18 Å and 2/3 at 4.57 Å", "energy_meV_per_magnetic_atom": -45}, {"order": "spins opposed in 2/3 of the Co–Co pairs at 4.18 Å and 1/3 at 4.57 Å", "energy_meV_per_magnetic_atom": -30}, {"order": "parallel spins", "energy_meV_per_magnetic_atom": 0}]}, "structure": {"cell": {"a": 4.19, "c": 12.395}, "sites": [["Co", "4f", "1/3", "2/3", 0.1556], ["Sn", "2b", 0, 0, 0.25], ["Sn", "4f", "1/3", "2/3", 0.5701]], "relaxed_in": "r²SCAN", "starting_structure": "a calculated one from the Alexandria database"}, "ground_state": {"method": "r²SCAN", "program": "dft", "energy_above_hull_meV_per_atom": 89}, "notes_on_the_results": {"notes": ["By their coarse meshes of k-points, the list's energies can be several meV off.", "Spins are parallel out to 4.19 Å, and opposed in all of the Co–Co pairs at 4.55 Å and in none at 4.80 Å. The spins form (001) layers 2.3 to 3.9 Å apart, two up and two down.", "This is the lowest state found from ten collinear starts. The list's distances and energies, per Co, are from rougher runs with fewer k-points, on the structure relaxed from parallel spins. With the two compared states relaxed and with the full k-points, this state lies 61 meV per Co below parallel spins. The list leaves out the state without moments, which lies at +72."]}}